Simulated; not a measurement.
{"formula": "Cu5Mn2(PO4)4(OH)2", "space_group": "P-1", "property": "band gap", "method": {"name": "HSE06, without phonons or spin–orbit coupling", "program": "dft", "known_error": "In our tests on 44 magnetic insulators of 3d metals, HSE06 missed the measured gap, mostly an edge of absorption, by 0.7 eV on average, and was usually too wide."}, "notes": ["Whether the gap is direct is judged in the zone of the magnetic cell, which is twice as large as the crystal's primitive cell and folds its bands.", "Excitations within a partly filled d shell can absorb light far below this gap.", "The remaining notes are on the crystal's structure and ground state.", "r²SCAN binds monovalent Cu in oxides too weakly against divalent Cu and the metal, by about 0.1 eV for each Cu atom in our test against measurement. So it makes Cu₂O unstable against CuO and Cu, though the real one is stable.", "r²SCAN+U can choose the wrong magnetic order, or give one to a crystal that really has none."], "caution": "The crystal's structure or ground state is in some doubt; see the notes after the results.", "values": {"band_gap_eV": 3.39, "gap_type": "direct", "least_direct_gap_eV": 3.39, "sizes_of_the_largest_moments_within_atomic_spheres_μB": {"Mn": 4.22, "Cu": 0.78}}, "structure": {"cell": {"a": 5.372, "b": 7.555, "c": 8.82, "alpha": 108.29, "beta": 95.74, "gamma": 101.56}, "sites": [["Cu", "1a", 0, 0, 0], ["Cu", "2i", 0.2421, 0.4735, 0.3886], ["Cu", "2i", 0.269, 0.1052, 0.4974], ["Mn", "2i", 0.4511, 0.7118, 0.0234], ["H", "2i", 0.3448, 0.4366, 0.662], ["P", "2i", 0.0027, 0.7139, 0.2004], ["P", "2i", 0.3371, 0.8417, 0.7341], ["O", "2i", 0.003, 0.1313, 0.6368], ["O", "2i", 0.0931, 0.6912, 0.6324], ["O", "2i", 0.1153, 0.809, 0.0808], ["O", "2i", 0.181, 0.5864, 0.2222], ["O", "2i", 0.2774, 0.4042, 0.8721], ["O", "2i", 0.2732, 0.0018, 0.8748], ["O", "2i", 0.3947, 0.3792, 0.5577], ["O", "2i", 0.4742, 0.2529, 0.1962], ["O", "2i", 0.4685, 0.9499, 0.6299]], "relaxed_in": "r²SCAN+U (U = 1.7 eV on Mn)", "starting_structure": "a measured one from the Crystallography Open Database"}, "ground_state": {"method": "r²SCAN+U", "program": "dft", "energy_above_hull_meV_per_atom": 2, "band_gap_eV": 1.37, "magnetic_order": "antiferromagnetic"}, "notes_on_the_results": {"notes": ["The remaining notes are on the crystal's structure and ground state.", "In its magnetic order, a distortion shifts atoms by up to 0.02 Å, which is averaged out in the structure that is given."]}, "run_times": {"this_property": ["HSE06 single point with band energies (62 atoms, 12 k-points, bands at 9 k-points, spin-polarised): 5.7 min on 32 vCPUs (AMD EPYC)."]}}